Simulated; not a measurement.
{"formula": "YNiCu", "space_group": "Pmma", "property": "relaxed structure and formation energy", "method": {"name": "r²SCAN", "program": "dft", "known_error": "On alloys and other crystals with few anions or none in our tests, it missed measured formation enthalpies by 0.05 eV per atom and volumes by 1.5% on average. Its competing phases and elements may have used any of our builds. Put on one zero, their energies agreed within 0.13 meV per atom in nine of ten, but about one magnetic run in fifty ended in another state."}, "notes": ["A learned potential took the relaxation's first steps, and DFT finished it. No distortion of lower symmetry was looked for, except any that an order of spins or orbitals brings, so the crystal may be unstable against one.", "The hull is built from a list of measured and predicted phases of these elements, in the same method. Most of those were relaxed by a learned potential and then loosely by DFT, which in a few left the potential's cell as it was.", "In our tests the cohesive energies of 22 transition metals missed by 0.4 eV per atom on average, and a compound carries its elements' errors in proportion.", "The states at the Fermi level are averaged over about 0.1 eV.", "The formation energy is relative to hcp Y (ferromagnetic in r²SCAN, unlike the real metal; the moments lower that metal by about 40 meV per Y atom), ferromagnetic fcc Ni and fcc Cu."], "structure": {"cell": {"a": 3.997, "b": 3.683, "c": 7.195}, "sites": [["Y", "2e", 0.25, 0, 0.2338], ["Ni", "2f", 0.25, 0.5, 0.9189], ["Cu", "2f", 0.25, 0.5, 0.5898]], "relaxed_in": "r²SCAN", "before_relaxation": {"source": "a calculated one from the Alexandria database", "space_group": "P2/m", "cell": {"a": 4.051, "b": 3.677, "c": 7.271, "beta": 91.04}, "sites": [["Y", "2m", 0.2497, 0, 0.2326], ["Ni", "2n", 0.2483, 0.5, 0.9176], ["Cu", "2n", 0.2526, 0.5, 0.5884]]}}, "values": {"formation_energy_eV_per_atom": -0.285, "energy_above_hull_meV_per_atom": 24, "cohesive_energy_eV_per_atom": 4.51, "band_gap_eV": 0.0, "states_at_fermi_level_per_eV_per_atom": 0.68, "unenhanced_sommerfeld_coefficient_mJ_per_K2_per_mol_of_atoms": 1.59, "density_g_per_cm3": 6.62, "volume_Å3_per_atom": 17.65, "magnetic_order": "none", "dimensions_of_bonding": 3, "is_polar": false, "nearest_neighbours_Å": {"Ni–Ni": 2.31, "Ni–Cu": 2.37, "Y–Ni": 2.92}, "neighbours": {"Y": "6 Ni (2 at 2.92 and 4 at 2.93 Å), 6 Cu (4 at 3.00 and 2 at 3.15 Å) and 2 Y at 3.68 Å", "Ni": "2 Ni at 2.31 Å, 1 Cu at 2.37 Å and 6 Y (2 at 2.92 and 4 at 2.93 Å)", "Cu": "1 Ni at 2.37 Å, 2 Cu at 2.38 Å and 6 Y (4 at 3.00 and 2 at 3.15 Å)"}, "lowest_mixture_of_other_formulas": [{"formula": "Y2Ni2Cu", "space_group": "Immm", "share_of_atoms": 0.385, "formation_energy_eV_per_atom": -0.338, "structure_is_from": "Alexandria"}, {"formula": "YCu2", "space_group": "Imma", "share_of_atoms": 0.308, "formation_energy_eV_per_atom": -0.244, "structure_is_from": "the Materials Project"}, {"formula": "Y3Ni7Cu2", "space_group": "R-3m", "share_of_atoms": 0.308, "formation_energy_eV_per_atom": -0.337, "structure_is_from": "Alexandria"}], "energy_above_that_mixture_meV_per_atom": 24}, "notes_on_the_results": {"notes": ["The crystal's relaxation began in space group P2/m with 6 atoms in the primitive cell, and ended within 0.03 Å of the higher symmetry of space group Pmma.", "No other structure of this formula was found to lie lower.", "No lower state came from starting with parallel or opposed spins."]}, "run_times": {"relaxation_and_ground_state": ["The learned potential PET-OMat, first guess at the structure, which DFT may not use (6 atoms): 10 s on 4 vCPUs (Intel Xeon).", "r²SCAN single point, 7 runs (6 atoms): from 9 s (300 k-points, light settings) to 20 s (320 k-points, spin-polarised, light settings) on 4 vCPUs (AMD EPYC), summing to 97 s.", "r²SCAN single point, 4 runs (12 atoms, spin-polarised, light settings): from 11 s to 15 s (both of those: 160 k-points) on 16 vCPUs (AMD EPYC), summing to 51 s.", "r²SCAN relaxation, 2 runs (6 atoms): 15 s (360 k-points, 8 steps) and 17 s (800 k-points, 6 steps) on 16 vCPUs (AMD EPYC).", "r²SCAN single point with band energies (6 atoms, 392 k-points, bands at 542 k-points): 11 s on 16 vCPUs (AMD EPYC).", "Together these used 32 vCPU-minutes."]}}